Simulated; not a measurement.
{"formula": "Sr2CrF6", "space_group": "P4_2/mnm", "property": "electric field gradients and quadrupole couplings", "method": {"name": "r²SCAN+U (U = 1 eV on Cr)", "program": "dft", "known_error": "In our tests on 74 crystals, none a known magnet or with a U, 83 quadrupole couplings lay typically 10% from the measured ones, but small ones can be far off, and in four salts with nearly degenerate d orbitals Fe's Mössbauer splittings were mostly 1.6 to 3 times too large."}, "notes": ["The gradients are for atoms at rest. Vzz is the tensor's principal value of largest size. A coupling is the size of eQVzz/h, for the isotope's tabulated quadrupole moment Q (Stone, IAEA, INDC(NDS)-0833, 2021). A site's number counts its element's sites in the structure's order.", "The gradients are those of the magnetic state, whose order, uneven filling of the orbitals or slight distortion can give a site a gradient or an asymmetry that the structure's symmetry forbids. Where it makes a site's atoms differ, the largest is given. An NQR line leaves out the hyperfine field of that order, which would split it.", "The remaining notes are on the crystal's structure and ground state.", "In our tests on five chlorides and bromides, the gap in r²SCAN with a U was up to 1.5 eV too narrow. We have tested no fluoride, whose gap may be several eV too narrow.", "r²SCAN+U can choose the wrong magnetic order, or give one to a crystal that really has none."], "caution": "The crystal's structure or ground state is in some doubt; see the notes after the results.", "structure": {"cell": {"a": 5.215, "c": 11.159}, "sites": [["Sr", "4e", 0, 0, 0.3356], ["Cr", "2a", 0, 0, 0], ["F", "4f", 0.2723, 0.2723, 0], ["F", "8j", 0.3194, 0.3194, 0.344]], "relaxed_in": "r²SCAN+U (U = 1 eV on Cr)", "starting_structure": "a calculated one from the Alexandria database"}, "values": {"sites": {"Sr": {"Vzz_1e21_V_per_m2": 6.76, "asymmetry": 0.51, "isotope": "87Sr", "quadrupole_coupling_size_MHz": 49.8, "highest_NQR_line_MHz": 8.13}, "Cr": {"Vzz_1e21_V_per_m2": 10.2, "asymmetry": 0.22, "Vzz_axis": "at right angles to c (towards a neighbouring F)", "isotope": "53Cr", "quadrupole_coupling_size_MHz": 36.9, "highest_NQR_line_MHz": 18.6}, "F1": {"Vzz_1e21_V_per_m2": 6.12, "asymmetry": 0.31}, "F2": {"Vzz_1e21_V_per_m2": 3.16, "asymmetry": 0.07}}}, "ground_state": {"method": "r²SCAN+U", "program": "dft", "energy_above_hull_meV_per_atom": 141, "magnetic_order": "ferromagnetic", "kind_of_order_is_decided_in_this_method": false}, "notes_on_the_results": {"notes": ["By Löwdin's projections, Cr's d orbitals hold 4.38 electrons, and dxy + dx²−y² − (dxz + dyz)/2 − dz² is +0.75, with z along the axis of Vzz. These counts move charge from anions to cations, so they compare only between sites with like neighbours, and to about 0.03 electron. A positive imbalance makes Vzz more positive, but uneven p orbitals, which aren't counted, often outweigh it.", "The remaining notes are on the crystal's structure and ground state.", "The magnetic order is undecided, since the lowest states are too close to rank with confidence.", "The gap depends on the order: in r²SCAN+U and on the same k-points, another state, with opposed spins and no net moment, has a gap that is 0.08 eV wider.", "The electrons with a U may settle in several states, and this is the lowest that a search found in this cell."]}, "run_times": {"this_property": ["r²SCAN+U single point with electric field gradients (18 atoms, 128 k-points, spin-polarised): 43 s on 4 vCPUs (AMD EPYC).", "r²SCAN+U single point (18 atoms, 128 k-points, spin-polarised): 50 s on 4 vCPUs (AMD EPYC).", "Together these used 6.2 vCPU-minutes."]}}